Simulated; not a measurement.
{"formula": "FeF2", "space_group": "P4_2/mnm", "property": "Bader charges", "method": {"name": "r²SCAN+U (U = 2.5 eV on Fe), with Bader's analysis of the density", "program": "our DFT code", "known_error": "In our tests on over 100 crystals, our DFT code's and VASP's mean charges of an element differed by 0.01 e in the median, and by about 0.3 e at most, in perchlorates, where our DFT code's match a calculation with all the electrons."}, "notes": ["A Bader charge is not an oxidation state: in a salt it's usually smaller, and in an alloy it also counts how the atoms share the space.", "Our own script averages the atoms' charges, and gives any maximum of the density on a bond between two like atoms of a non-metal or metalloid to those atoms.", "The remaining notes are on the crystal's structure and ground state.", "In our tests on five chlorides and bromides, the gap in r²SCAN with a U was up to 1.5 eV too narrow. We have tested no fluoride, whose gap may be several eV too narrow.", "r²SCAN+U can choose the wrong magnetic order, or give one to a crystal that really has none."], "caution": "The crystal's structure or ground state is in some doubt; see the notes after the results.", "values": {"mean_charges_e": {"Fe": 1.61, "F": -0.8}, "mean_basin_volumes_Å3": {"Fe": 9.8, "F": 13.5}}, "structure": {"cell": {"a": 4.705, "c": 3.322}, "sites": [["Fe", "2a", 0, 0, 0], ["F", "4f", 0.3006, 0.3006, 0]], "relaxed_in": "r²SCAN+U (U = 2.5 eV on Fe)", "starting_structure": "a measured one from the Crystallography Open Database"}, "ground_state": {"method": "r²SCAN+U", "program": "our DFT code", "energy_above_hull_meV_per_atom": 0, "magnetic_order": "antiferromagnetic"}, "notes_on_the_results": {"notes": ["The remaining notes are on the crystal's structure and ground state.", "Only estimates put some other structures of this formula higher, so one may still be lower. They rest partly on a stored DFT result in our DFT code's r²SCAN+U+rVV10, shifted by a fit to the scale of our DFT code's r²SCAN+U, and partly on a structure that a learned potential relaxed, and DFT didn't."]}, "run_times": {"this_property": ["Our DFT code, r²SCAN+U single point with Bader charges (6 atoms, 504 k-points, spin-polarised): 22 s on 4 vCPUs (AMD EPYC)."]}}